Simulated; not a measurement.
{"formula": "SrMo3O6(PO4)2", "space_group": "P2_1/m", "property": "relaxed structure and formation energy", "method": {"name": "r²SCAN+U (U = 2.7 eV on Mo)", "program": "dft", "known_error": "On oxides and halides with a U in our tests, it missed measured formation enthalpies by 0.03 eV per atom and volumes by 1% on average. Its competing phases and elements may have used one too. Put on one zero, their energies agreed within 0.13 meV per atom in nine of ten, but about one magnetic run in fifty ended in another state."}, "notes": ["A learned potential took the relaxation's first steps, and DFT finished it. No distortion of lower symmetry was looked for, except any that an order of spins or orbitals brings, so the crystal may be unstable against one.", "The hull is built from a list of measured and predicted phases of these elements, in the same method. Most of those were relaxed by a learned potential and then loosely by DFT, which in a few left the potential's cell as it was.", "The energies of the metals with a U, and of O₂, F₂ and Cl₂, each have a shift that is fitted to measured formation enthalpies.", "A label such as Mo1 counts that element's sites, in the structure's order.", "The formation energy is relative to fcc Sr (ferromagnetic in r²SCAN, unlike the real metal; the moments lower that metal by about 8 meV per Sr atom), Mo's fitted energy, black P (measured enthalpies usually start from red P or else from white P, which lies higher) and O₂'s fitted energy.", "Our list of phases has no other structure of this formula, so none was compared.", "The gap in r²SCAN+U may be too narrow, but a U on Mo or W can also open a gap in a crystal that is really a metal.", "r²SCAN+U can choose the wrong magnetic order, or give one to a crystal that really has none.", "A U can give moments to a compound with one d electron that really has none, as it does the metal SrVO₃, and VO₂, whose ions really pair."], "caution": "Some of these results are doubtful; see the notes after them.", "values": {"formation_energy_eV_per_atom": -2.378, "energy_above_hull_meV_per_atom": 1, "band_gap_eV": 1.93, "gap_is_direct": true, "least_direct_gap_eV": 1.93, "density_g_per_cm3": 4.15, "volume_Å3_per_atom": 13.25, "magnetic_order": "ferrimagnetic", "kind_of_order_is_decided_in_this_method": true, "net_moment_μB_per_formula_unit": 0.0, "dimensions_of_bonding": 3, "is_polar": false, "nearest_neighbours_Å": {"P–O": 1.51, "Mo–O": 1.68, "Sr–O": 2.53}, "neighbours": {"Sr": "8 O at 2.53 to 2.75 Å [2 more O at 3.35 Å]", "Mo1": "5 O at 1.72 to 2.02 Å [MoO₅ trigonal bipyramid]", "Mo2": "6 O (5 at 1.69 to 2.05 and 1 at 2.37 Å) [MoO₆ octahedron, uneven bonds, angles 73 to 108°]", "Mo3": "6 O (1 at 1.68, 4 at 1.95 to 2.04 and 1 at 2.35 Å) [MoO₆ octahedron, uneven bonds, angles 72 to 104°]", "P1 and P2": "4 O at 1.51 to 1.54 Å", "O1, O2 and O3": "1 P at 1.51 to 1.53 Å and 1 Mo at 2.01 to 2.05 Å (P–O–Mo 140 to 179°)", "O4": "1 P at 1.53 Å and 2 Mo at 2.35 and 2.37 Å", "O5": "2 Mo at 1.84 and 1.97 Å (163° apart)", "O6": "2 Mo at 1.89 and 1.95 Å (124° apart)", "O7, O8 and O9": "1 Mo at 1.68 to 1.72 Å and 1 Sr at 2.53 to 2.60 Å", "O10 and O11": "1 P at 1.54 Å, 1 Mo at 2.04 Å (P–O–Mo 137 to 143°) and 1 Sr at 2.65 to 2.75 Å"}, "shortest_distances_of_other_pairs_Å": {"Mo–Mo": 3.38}, "lowest_mixture_of_other_formulas": [{"formula": "MoO(PO4)", "space_group": "P4/n", "share_of_atoms": 0.7, "formation_energy_eV_per_atom": -2.251, "structure_is_from": "the Materials Project"}, {"formula": "SrMoO4", "space_group": "I4_1/a", "share_of_atoms": 0.3, "formation_energy_eV_per_atom": -2.678, "structure_is_from": "the Materials Project"}], "energy_above_that_mixture_meV_per_atom": 1}, "measured": ["Measured at an unlisted temperature: a = 8.288 Å, b = 6.430 Å, c = 10.648 Å and β = 112.83° (Borel et al., Zeitschrift für anorganische und allgemeine Chemie, 1994; COD 1001599). The relaxed volume is 1.3% larger. In the measured cell, the relaxed fractional coordinates put every atom within 0.08 Å of its measured place.", "Measured: volume 13.07 Å³/atom (diffraction)."], "structure": {"cell": {"a": 8.36, "b": 6.441, "c": 10.668, "beta": 112.74}, "sites": [["Sr", "2e", 0.0111, 0.25, 0.2471], ["Mo", "2e", 0.3352, 0.25, 0.8766], ["Mo", "2e", 0.748, 0.25, 0.5126], ["Mo", "2e", 0.7613, 0.25, 0.8337], ["P", "2e", 0.3431, 0.25, 0.5612], ["P", "2e", 0.3785, 0.25, 0.1998], ["O", "2e", 0.2742, 0.25, 0.6739], ["O", "2e", 0.4377, 0.25, 0.0805], ["O", "2e", 0.5349, 0.25, 0.3331], ["O", "2e", 0.5412, 0.25, 0.6149], ["O", "2e", 0.5589, 0.25, 0.8848], ["O", "2e", 0.8717, 0.25, 0.7029], ["O", "2e", 0.8944, 0.25, 0.4392], ["O", "2e", 0.9289, 0.25, 0.9854], ["O", "4f", 0.2154, 0.0269, 0.861], ["O", "4f", 0.2594, 0.0637, 0.1921], ["O", "4f", 0.2648, 0.0633, 0.4664]], "relaxed_in": "r²SCAN+U (U = 2.7 eV on Mo)", "before_relaxation": {"source": "a measured one from the Crystallography Open Database", "space_group": "P2_1/m", "cell": {"a": 8.288, "b": 6.43, "c": 10.648, "beta": 112.83}, "sites": [["Sr", "2e", 0.0157, 0.25, 0.2494], ["Mo", "2e", 0.3359, 0.25, 0.8782], ["Mo", "2e", 0.7494, 0.25, 0.5143], ["Mo", "2e", 0.762, 0.25, 0.8314], ["P", "2e", 0.3442, 0.25, 0.5617], ["P", "2e", 0.3814, 0.25, 0.2002], ["O", "2e", 0.275, 0.25, 0.672], ["O", "2e", 0.435, 0.25, 0.077], ["O", "2e", 0.538, 0.25, 0.334], ["O", "2e", 0.541, 0.25, 0.614], ["O", "2e", 0.562, 0.25, 0.888], ["O", "2e", 0.874, 0.25, 0.704], ["O", "2e", 0.898, 0.25, 0.44], ["O", "2e", 0.927, 0.25, 0.978], ["O", "4f", 0.215, 0.027, 0.86], ["O", "4f", 0.262, 0.068, 0.194], ["O", "4f", 0.263, 0.061, 0.466]]}}, "notes_on_the_results": {"notes": ["Through its 8 O, Sr shares edges with 2 P, and corners with 8 Mo. Through its 5 O, Mo1 shares corners with 2 Sr, 1 Mo (Mo–O–Mo 163°) and 2 P. Through its 6 O, Mo2 shares an edge with 1 Mo, and corners with 3 Sr and 4 P. Through its 6 O, Mo3 shares an edge with 1 Mo, and corners with 3 Sr, 1 Mo (Mo–O–Mo 163°) and 3 P. Through its 4 O, P1 shares an edge with 1 Sr, and corners with 5 Mo. Through its 4 O, P2 shares an edge with 1 Sr, and corners with 4 Mo.", "The relaxed crystal is itself among the listed phases, one from the Materials Project, and the Materials Project or the COD lists a sample in its space group.", "Its opposed Mo moments are equal, as in an antiferromagnet, and it counts as ferrimagnetic only because no symmetry relates their sites.", "Occupations of the d shells' natural orbitals, out of 1 for each spin, with U = 2.7 eV on Mo: Mo1, majority 0.44, 0.42, 0.37 × 2, 0.34 and minority 0.43, 0.42, 0.37 × 2, 0.34; Mo2, majority 0.97, 0.40, 0.38, 0.35, 0.31 and minority 0.37, 0.35, 0.30 × 2, 0.21; Mo3, majority 0.96, 0.40, 0.38, 0.35, 0.32 and minority 0.38, 0.33, 0.31, 0.30, 0.21.", "The electrons with a U may settle in several states, and this is the lowest that a search found in this cell.", "The band gap is direct, at Γ. Both edges of the gap belong to the spin of the negative moments. The conduction bands are as low at the zone-boundary point k = (0, 0, 0.5), to within 0.01 eV. Here k is in the reciprocal axes of the conventional cell.", "A U works against bonds between atoms of Mo or W, and favours moments in their place. In our tests the U stretched the Mo–Mo pairs of four halides 0.6 to 0.7 Å beyond their measured lengths, which r²SCAN alone missed by 0.2 to 0.3. It stretched two other crystals' by 0.2, and left several as they were. In this crystal, atoms of Mo or W have moments, and their polyhedra share edges or faces. Not all such neighbours really bond. But if these do, their moments, their couplings and the gap may be false, and a form with shorter bonds may be more stable. An oxide may also seem much more stable than it is: of 36 with such moments, the U lowered the energy above the hull in 28, and by over 100 meV per atom in 11."]}, "run_times": {"relaxation_and_ground_state": ["The learned potential PET-MAD, first guess at the structure, which DFT may not use (40 atoms): 27 s on 4 vCPUs (Intel Xeon).", "r²SCAN+U single point, 33 runs: from 10 s (40 atoms, 24 k-points, light settings) to 68 s (80 atoms, 36 k-points, spin-polarised) on 16 vCPUs, summing to 14 min.", "r²SCAN+U search for the lowest filling of the orbitals, 2 runs (40 atoms, 9 k-points, spin-polarised, light settings): 35 s to 2.9 min each on 4 vCPUs (AMD EPYC).", "r²SCAN+U relaxation, 3 runs (spin-polarised, 7 steps): from 32 s (40 atoms, 24 k-points) to 82 s (80 atoms, 12 k-points) on 16 vCPUs (AMD EPYC), summing to 2.5 min.", "r²SCAN+U single point with band energies, 2 runs (40 atoms, 72 k-points, spin-polarised): 33 s (bands at 11 k-points) and 59 s (bands at 62 k-points) on 16 vCPUs (AMD EPYC).", "Together these used 5.2 vCPU-hours."]}}